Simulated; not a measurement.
{"formula": "C14H20N2NaO2P", "space_group": "Cc", "property": "Bader charges", "method": {"name": "r²SCAN+rVV10, with Bader's analysis of the density", "program": "our DFT code", "known_error": "In our tests on over 100 crystals, our DFT code's and VASP's mean charges of an element differed by 0.01 e in the median, and by about 0.3 e at most, in perchlorates, where our DFT code's match a calculation with all the electrons."}, "notes": ["Sites are numbered by element in the order of the structure's list, and are given only where an element's atoms differ by 0.05 e or more.", "A Bader charge is not an oxidation state: in a salt it's usually smaller, and in an alloy it also counts how the atoms share the space.", "Our own script averages the atoms' charges, and gives any maximum of the density on a bond between two like atoms of a non-metal or metalloid to those atoms.", "The remaining notes are on the crystal's structure and ground state.", "The gap in r²SCAN+rVV10 is typically 20 to 30% too narrow, by our tests."], "values": {"mean_charges_e": {"Na": 0.88, "C": 0.18, "P": 1.62, "O": -1.12, "N": -1.65, "H": 0.03}, "charges_of_unlike_sites_e": {"C1": 0.0, "C2": 0.45, "C3": 0.0, "C4": 0.44, "C5": 0.46, "C6": -0.05, "C7": -0.06, "C8": 0.0, "C9": 0.0, "C10": -0.06, "C11": -0.05, "C12": 0.46, "C13": 0.47, "C14": 0.46}, "mean_basin_volumes_Å3": {"Na": 9.7, "C": 9.4, "P": 24.0, "O": 14.9, "N": 18.5, "H": 7.0}}, "structure": {"cell": {"a": 14.89, "b": 8.297, "c": 12.319, "beta": 95.03}, "sites": [["Na", "4a", 0.0089, 0.1687, -0.001], ["C", "4a", 0.0144, 0.3733, 0.3358], ["C", "4a", 0.0586, 0.4421, 0.5199], ["C", "4a", 0.0513, 0.297, 0.4436], ["C", "4a", 0.1833, 0.2361, 0.1635], ["C", "4a", 0.2354, 0.0766, 0.0235], ["C", "4a", 0.2291, 0.2971, 0.6991], ["C", "4a", 0.2266, 0.3535, 0.8065], ["C", "4a", 0.2668, 0.1456, 0.2086], ["C", "4a", 0.3147, 0.1156, 0.1055], ["C", "4a", 0.3012, 0.3315, 0.6395], ["C", "4a", 0.2963, 0.4447, 0.8563], ["C", "4a", 0.3724, 0.4257, 0.6873], ["C", "4a", 0.37, 0.4829, 0.7971], ["C", "4a", 0.449, -0.0045, 0.3747], ["P", "4a", 0.0098, 0.0789, 0.7311], ["O", "4a", 0.1615, 0.1743, 0.0542], ["O", "4a", 0.4923, 0.0575, 0.4754], ["N", "4a", 0.4484, 0.5297, 0.1405], ["N", "4a", 0.444, 0.4276, 0.3319], ["H", "4a", 0.0444, 0.4129, 0.6033], ["H", "4a", 0.0033, 0.2086, 0.4702], ["H", "4a", 0.0682, 0.435, 0.2973], ["H", "4a", 0.125, 0.4989, 0.5218], ["H", "4a", 0.1162, 0.2374, 0.4387], ["H", "4a", 0.1251, 0.216, 0.2098], ["H", "4a", 0.1733, 0.2251, 0.6637], ["H", "4a", 0.2164, 0.0507, 0.5282], ["H", "4a", 0.1691, 0.3236, 0.8511], ["H", "4a", 0.1964, 0.3657, 0.1586], ["H", "4a", 0.2466, 0.1061, 0.9394], ["H", "4a", 0.2484, 0.0308, 0.2443], ["H", "4a", 0.3035, 0.2867, 0.5569], ["H", "4a", 0.3066, 0.2161, 0.2699], ["H", "4a", 0.2951, 0.5142, 0.4398], ["H", "4a", 0.3489, 0.2253, 0.0816], ["H", "4a", 0.3637, 0.0177, 0.1136], ["H", "4a", 0.385, 0.062, 0.8903], ["H", "4a", 0.4356, 0.0974, 0.3198], ["H", "4a", 0.4818, 0.2131, 0.7785]], "relaxed_in": "r²SCAN+rVV10", "starting_structure": "a measured one from the Crystallography Open Database"}, "ground_state": {"method": "r²SCAN+rVV10", "program": "our DFT code", "energy_above_hull_meV_per_atom": 213, "magnetic_order": "none"}, "notes_on_the_results": {"notes": ["The basins leave out 2% of the cell, where the density is under 0.001 electrons per bohr³.", "The remaining notes are on the crystal's structure and ground state.", "Its volume ends 8% smaller than in the measured structure from which it began. The calculation leaves out thermal and zero-point expansion."]}, "run_times": {"this_property": ["Our DFT code, r²SCAN+rVV10 single point with Bader charges (80 atoms, 64 k-points): 49 s on 16 vCPUs (AMD EPYC)."]}}